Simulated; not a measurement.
{"formula": "Ba2Sr(AsO4)2", "space_group": "R-3m", "property": "effective masses", "method": {"name": "r²SCAN without spin–orbit coupling or phonons, as the bare bands' conductivity masses, averaged over each edge's carriers at 300 K", "program": "The DFT code and BoltzTraP2 26.3.1", "known_error": "We have no test on bands as narrow as its holes', whose masses depend strongly on the functional, and whose real carriers often hop as small polarons, while in our tests the electrons' masses of 12 semiconductors were 8% off HSE06's."}, "notes": ["A carrier's mass is the harmonic mean over directions.", "The distance to the next band is the least at one k-point, among the states within 0.1 eV of the edge.", "Coordinates of k are in the reciprocal axes of the conventional cell.", "The remaining notes are on the crystal's structure and ground state.", "The gap in r²SCAN is typically 20 to 30% too narrow, by our tests."], "structure": {"cell": {"a": 5.726, "c": 21.01}, "sites": [["Ba", "6c", 0, 0, 0.2045], ["Sr", "3a", 0, 0, 0], ["As", "6c", 0, 0, 0.4037], ["O", "6c", 0, 0, 0.324], ["O", "18h", 0.1615, 0.8385, 0.5695]], "relaxed_in": "r²SCAN", "starting_structure": "a calculated one, made by putting other elements into a structure from the Materials Project or the Crystallography Open Database and relaxing it with the learned potential PET-OMat"}, "values": {"electron_mass_mₑ": 0.44, "electron_masses_by_direction_mₑ": {"in the ab plane": 0.45, "along c": 0.42}, "electron_density_of_states_mass_mₑ": 0.43, "effective_density_of_conduction_states_at_300_K_per_cm3": 7.2e+18, "conduction_bottom_at": "Γ", "distance_to_the_next_conduction_band_eV": 0.75, "hole_mass_mₑ": 3.6, "hole_masses_by_direction_mₑ": {"in the ab plane": 5.9, "along c": 2.1}, "hole_density_of_states_mass_mₑ": 6.2, "effective_density_of_valence_states_at_300_K_per_cm3": 3.9e+20, "valence_top_at": "zone-boundary point k = (0, 0, 1.5)", "distance_to_the_next_valence_band_eV": 0.0}, "ground_state": {"method": "r²SCAN", "program": "dft", "energy_above_hull_meV_per_atom": 9, "magnetic_order": "none"}, "notes_on_the_results": {"notes": ["Two bands meet at the valence top."]}, "run_times": {"this_property": ["r²SCAN single point with band energies, 2 runs (13 atoms, 4×4×4 k-mesh): 12 s (bands at 32 k-points) and 14 s (bands at 22 k-points) on 4 vCPUs (AMD EPYC).", "r²SCAN single point with band energies, 4 runs (13 atoms, 4×4×4 k-mesh): from 9 s (bands at 90 k-points) to 15 s (bands at 320 k-points) on 16 vCPUs (AMD EPYC), summing to 44 s.", "BoltzTraP2, band interpolation and Boltzmann transport (13 atoms, 10 bands, 265 irreducible k-points): 14 s on 4 vCPUs (AMD EPYC).", "Together these used 14 vCPU-minutes."]}}